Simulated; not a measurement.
{"formula": "ZrPtAg", "space_group": "I4mm", "property": "orbital make-up of the electronic states", "method": {"name": "r²SCAN, with Löwdin's projections of the states", "program": "our DFT code", "known_error": "In our tests on 61 crystals, our DFT code and VASP agreed within 0.05 eV on a centre and 1 point on a share nine times in ten, but another choice of orbitals often changes a share by 10 to 60% of itself, and typically moves a centre by 0.1 eV, or by 0.3 for an early metal's d and 0.7 for a metal's p."}, "notes": ["Our DFT code projects the states on free atoms' orbitals, made orthogonal by Löwdin's method, and our own script averages over energy, so counts and shares are approximate.", "A shell's centre is the mean energy of the middle 80% of its filled states, over all its element's atoms, and its marks are the means around their 10% and 90% points. Its count includes its share of the bonds, so a formally empty shell has one too.", "Energies are from the Fermi level, and states are counted down to −12 eV, or −17 for Zr 4d. A shell may have gaps between its marks, so its centre is a mean and needn't be a level. Weight in a distant band can pull a mark far out, and the centre too.", "Densities of states are of both spins, and are converged to about 5%, except beside narrow peaks and in dips. Those at the Fermi level are averaged over about 0.1 eV, so beside a steep edge they take in its tail.", "The rest of the states lies in shells that aren't named, such as most elements' outer s, or in no orbital, as between the atoms. Most metals' empty p shells aren't projected on, so their neighbours' counts and shares take in part of that weight.", "These states are calculated without spin–orbit coupling, which would split Pt 5d."], "structure": {"cell": {"a": 3.519, "c": 8.764}, "sites": [["Zr", "2a", 0, 0, 0], ["Pt", "2a", 0, 0, 0.3525], ["Ag", "2a", 0, 0, 0.679]], "relaxed_in": "r²SCAN", "starting_structure": "a calculated one from the Alexandria database"}, "values": {"filled_shells": {"Zr 4d": {"electrons_per_atom": 3.0, "centre_eV": -2.94, "lower_mark_eV": -6.0, "upper_mark_eV": -0.6}, "Pt 5d": {"electrons_per_atom": 9.0, "centre_eV": -3.58, "lower_mark_eV": -5.6, "upper_mark_eV": -2.2}, "Ag 4d": {"electrons_per_atom": 9.7, "centre_eV": -5.53, "lower_mark_eV": -6.3, "upper_mark_eV": -3.6}}, "states_at_the_fermi_level_per_eV_per_atom": 0.36, "mean_states_per_eV_per_atom_in_ranges_from_the_fermi_level": {"−1.5 to 0 eV": 0.4, "−0.3 to 0 eV": 0.35, "0 to 0.3 eV": 0.4, "0 to 1.5 eV": 0.62}, "shares_at_the_fermi_level_percent": {"Zr 4d": 55, "Pt 5d": 13, "Ag 4d": 2, "the rest": 30}, "states_at_the_fermi_level_per_eV_per_atom_of_its_element": {"Zr 4d": 0.6, "Pt 5d": 0.14, "Ag 4d": 0.023}}, "ground_state": {"method": "r²SCAN", "program": "our DFT code", "energy_above_hull_meV_per_atom": 109, "magnetic_order": "none"}, "notes_on_the_results": {"notes": ["Within 1.5 eV of the Fermi level the density of states, per eV and atom and averaged over about 0.1 eV, is highest (1.28) at +1.25 eV. Within 1.5 eV of the Fermi level it is lowest (0.30) at −0.55 eV."]}, "run_times": {"this_property": ["Our DFT code, r²SCAN single point with density of states (3 atoms, 11×11×11 k-mesh, 20×20×20 k-mesh for the density of states): 30 s on 4 vCPUs (AMD EPYC)."]}}